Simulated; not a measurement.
{"formula": "CaMgPtGa", "space_group": "C2/m", "property": "plasma frequency and Fermi velocity", "method": {"name": "r²SCAN", "program": "The DFT code and BoltzTraP2 26.3.1", "known_error": "In our tests on 28 metals, its plasma frequencies missed the measured ones by 13% in the median and were mostly too high, most of all in the magnets Fe and FeSn, at 1.7 and 2.6 times the measured."}, "notes": ["BoltzTraP2 interpolated the bands from 2527 irreducible k-points. The sums over the Fermi surface are at 300 K, without spin–orbit coupling. The plasma frequency is Drude's, unscreened. All electrons are taken to have one mean free path λ, which isn't calculated. Correlations that make electrons heavier are left out."], "structure": {"cell": {"a": 10.375, "b": 4.279, "c": 7.569, "beta": 92.5}, "sites": [["Ca", "4i", 0.064, 0, 0.2758], ["Mg", "4i", 0.3395, 0, 0.0589], ["Pt", "4i", 0.221, 0, 0.7259], ["Ga", "4i", 0.3529, 0, 0.4389]], "relaxed_in": "r²SCAN", "starting_structure": "a calculated one from the Open Quantum Materials Database"}, "values": {"plasma_frequency_eV": 4.42, "rms_fermi_velocity_1e5_m_per_s": 5.81, "resistivity_times_mean_free_path_1e-16_ohm_m2": 15.5, "lowest_plasma_frequency_eV": 3.34, "highest_plasma_frequency_eV": 5.12, "resistivity_times_mean_free_path_along_best_axis_1e-16_ohm_m2": 11.2, "resistivity_times_mean_free_path_along_worst_axis_1e-16_ohm_m2": 25.5}, "ground_state": {"method": "r²SCAN", "program": "dft", "energy_above_hull_meV_per_atom": 31, "magnetic_order": "none"}, "notes_on_the_results": {"notes": ["The plasma frequency is 5.12 eV along b, 4.60 along c and 3.34 normal to the bc plane, with a root mean square of 4.42. On their own k-mesh, these sums have 0.46 states per eV and atom at the Fermi level.", "The resistivity times λ is 11.2 × 10⁻¹⁶ Ω m² along b, 15.3 along c and 25.5 normal to the bc plane, with a harmonic mean of 15.5."]}, "run_times": {"this_property": ["r²SCAN single point with band energies, 8 runs (8 atoms, 288 k-points): from 7 s (bands at 357 k-points) to 25 s (bands at 896 k-points) on 16 vCPUs, summing to 1.8 min.", "BoltzTraP2, band interpolation and Boltzmann transport, 4 runs (8 atoms, 6 bands): from 5 s (124 irreducible k-points) to 28 s (2,527 irreducible k-points) on 4 vCPUs (AMD EPYC), summing to 47 s.", "Together these used 32 vCPU-minutes."]}}